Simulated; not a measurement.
{"material": "amorphous Bi₆₇Zr₃₃ oxide", "family": "optical oxide films and glasses", "design": {"base": "Bi", "second": "Zr", "second_percent": 33, "third": null, "third_percent": 0, "fourth": null, "fourth_percent": 0}, "nominal_atomic_percent": {"Bi": 25.14, "O": 62.48, "Zr": 12.38}, "method": "The learned potential PET-MAD-S 1.6 cooled 6 melts of about 100 atoms (starting temperature 3900 to 4400 K) at 85 to 96 K/ps, with its pressure corrected to DFT's, to 45% of their starting temperature, and then to 300 K in a few ps. r²SCAN+rVV10 then relaxed each glass's atoms and volume at 0 K. Springs kept the hot anions from pairing. So fast a quench leaves more disorder than a real glass has, and the composition may really crystallise or unmix. VASP then calculated the cells in r²SCAN+rVV10 at one k-point, without spin. A cell counts as relaxed if no force is over 0.15 eV/Å. A learned potential proposes how the ions follow a strain or a field, and directions in which it slides are pinned. That can leave one cell's modulus a fifth too high. The moduli are Voigt's averages, an upper bound. Neighbours are counted within 1.32 times the cation's usual distance to its three nearest anions, and their means are over the cations. The mean bond length averages each kind of bond's median. The formation energy is from the elements' crystals and molecules, whose runs had their own cutoff and k-meshes, with no correction. The electrons' responses are plain r²SCAN's. ε∞ and the Born charges are from our DFT code, by perturbation theory on a 3×3×3 mesh, and the ions' part of κ from its r²SCAN+rVV10 forces at one k-point. For the charges and the ions' part, our DFT code first relaxed each cell's atoms and volume again, in r²SCAN+rVV10. ε∞, the other values and any relaxed structure shown are of the cells as VASP had relaxed them. The spectrum is VASP's, of independent electrons on a 2×2×2 mesh, with the empty bands raised by HSE06's shift. Tauc's line is fitted where α is 30,000 to 200,000 per cm, and no gap is given where it ends well below the cells' lowest transitions. The index is at 633 nm, from our DFT code's ε∞, with that spectrum's dispersion.", "check_against_measurements": {"summary": "Against measurements on dense films and bulk glasses of oxides and oxynitrides, this method's mean error, and its root-mean-square error in a change, were: density 1% low and 5% (45 cases); Young's modulus 18% low and 21% (29 cases); index 1% high and 3% (34 cases); dielectric constant κ 3% low and 37% (76 cases); Tauc gap 13% low and 23% (31 cases, and 1 with no value). Over amorphous materials of all sorts, they were 1% high and 2% for 50 bond lengths, and 1% high and 13% for 53 coordination numbers. No formation energy or thermal conductivity was compared. Those cases had ε∞, the Born charges and the forces from VASP, so the index and κ with our DFT code's haven't been compared with measurements.", "properties": {"density": {"bar": "met", "least_change_taken_as_resolved": "12%"}, "Young's modulus": {"bar": "missed, with an error in a change of 21% (23% among films), against a bar of 11% and 64% for predicting no change", "least_change_taken_as_resolved": "26%"}, "refractive index": {"bar": "missed, with an error in a change of 4.1% among films, against a bar of 3.5% and 19% for predicting no change", "least_change_taken_as_resolved": "7%"}, "dielectric constant κ": {"bar": "missed, with an error in a change of 37% (45% among films), against a bar of 15% and 90% for predicting no change", "least_change_taken_as_resolved": "57%"}, "Tauc gap": {"bar": "missed, with an error in a change of 23%, against a bar of 9% and 39% for predicting no change", "least_change_taken_as_resolved": "26%"}, "mean bond length": {"bar": "missed, with an error in a change of 2.7% among films, against a bar of 2% and 22% for predicting no change", "least_change_taken_as_resolved": "4%"}, "mean coordination number": {"bar": "missed, with an error in a change of 13% (15% among films), against a bar of 10% and 69% for predicting no change", "least_change_taken_as_resolved": "17%"}}}, "known_limit": "In the comparison with measurements, five of nine films with much La or Zr had a calculated κ of 1.6 to 1.8 times the measured one, though two of LaLuO₃ had a third too little. So a rise in κ that comes from adding either may not be real.", "density_g_per_cm3": {"mean": 7.586, "standard_error": 0.064, "cells": 6}, "youngs_modulus_gpa": {"mean": 61.246, "standard_error": 3.725, "cells": 6}, "refractive_index": {"mean": 2.34, "standard_error": 0.004, "cells": 4}, "static_dielectric_constant": {"mean": 27.15, "standard_error": 1.968, "cells": 4}, "tauc_gap_ev": {"mean": 3.306, "standard_error": 0.026, "cells": 4}, "mean_coordination": {"mean": 5.415, "standard_error": 0.043, "cells": 6}, "mean_bond_length_angstrom": {"mean": 2.214, "standard_error": 0.004, "cells": 6}, "formation_energy_ev_per_atom": {"mean": -2.154, "standard_error": 0.01, "cells": 6}, "reuss_lower_bound_on_youngs_modulus_gpa": 52.34, "neighbours": {"Bi": {"O": {"number": 5.02, "median_distance_angstrom": 2.271}}, "O": {"Bi": {"number": 2.019, "median_distance_angstrom": 2.271}, "Zr": {"number": 1.233, "median_distance_angstrom": 2.119}}, "Zr": {"O": {"number": 6.216, "median_distance_angstrom": 2.119}}}, "spectrum": {"note": "Near and below the gap it includes the defect states that so fast a quench leaves.", "photon_energy_ev": [2.3, 2.8, 3.3, 3.8, 4.3, 4.8, 5.3, 5.8, 6.3], "epsilon_2": [0.0, 0.043, 0.069, 0.499, 1.727, 3.287, 4.728, 5.935, 6.842]}, "notes_on_the_results": {"remarks": ["HSE06's highest filled and lowest empty levels at Γ, which may be a defect's, lie 3.60, 3.21, 3.46, 2.75 eV apart in the cells. It puts the six levels on each side of the gap 0.73 eV further apart, on average, than r²SCAN does.", "Tauc's line is fitted to the cells' mean r²SCAN spectrum of independent electrons, raised by that much, where α is 30,000 to 200,000 cm⁻¹. α first reaches 10,000 cm⁻¹ at 3.50 eV and 100,000 cm⁻¹ at 4.15 eV.", "The cells' own indices are 2.348, 2.337, 2.331, 2.343, and those cells' mean density is 7.533 g/cm³."]}, "run_times": ["r²SCAN response to a field in our DFT code, 8 runs (96 to 104 atoms): 37 to 46 s each on one H100.", "r²SCAN+rVV10 relaxation in our DFT code, 4 runs (96 to 104 atoms): 67 to 233 s each on 8 vCPUs (AMD EPYC, Intel Xeon).", "r²SCAN+rVV10 force constants in our DFT code, along moves proposed by the learned potential PET-MAD-S 1.6, 4 runs (96 to 104 atoms): 181 to 323 s each on 8 vCPUs (AMD EPYC, Intel Xeon)."]}